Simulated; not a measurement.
{"formula": "Gd4RhCd", "space_group": "F-43m", "property": "magnetic moments under pressure", "method": {"name": "r²SCAN, from cells of slightly less and more volume with the shape and atoms relaxed, at 0 K", "program": "dft", "known_error": "In our tests of r²SCAN on three strongly magnetic metals, the net moment's fall with pressure was within 12% of the measured one in two of them, but three times too small in YFe₂, and in 29 crystals whose d ln m/d ln V was 1 or more, another meta-GGA found no magnetic order in half, and typically differed by a factor of two in the rest."}, "notes": ["The remaining notes are on the crystal's structure and ground state.", "r²SCAN can choose the wrong magnetic order in a metal."], "caution": "The crystal's structure or ground state is in some doubt; see the notes after the results.", "structure": {"cell": {"a": 13.718}, "sites": [["Gd", "16e", 0.0985, 0.0985, 0.0985], ["Gd", "24f", 0.313, 0, 0], ["Gd", "24g", 0.5599, 0.25, 0.25], ["Rh", "16e", 0.8918, 0.8918, 0.8918], ["Cd", "16e", 0.3296, 0.3296, 0.3296]], "relaxed_in": "r²SCAN", "starting_structure": "a calculated one from the Open Quantum Materials Database"}, "values": {"log_moment_slope_with_log_volume": 0.09, "hydrostatic_bulk_modulus_GPa": 57.8}, "ground_state": {"method": "r²SCAN", "program": "dft", "energy_above_hull_meV_per_atom": 0, "magnetic_order": "ferrimagnetic", "kind_of_order_is_decided_in_this_method": false}, "notes_on_the_results": {"notes": ["With 2% less and more volume (steps of 0.02 in ln V), and the shape and atoms relaxed, in the same magnetic order, the pressure changes by +1.20 and −1.11 GPa, which is a bulk modulus of 57.8 GPa.", "The integral of the spin density's size, which is 5.16 μB per atom, changes by −0.18% when squeezed and by +0.18% when stretched, so d ln m/d ln V is 0.09. The net moment changes by −0.009 and +0.011 μB per formula unit.", "The remaining notes are on the crystal's structure and ground state.", "The magnetic order is undecided, since the lowest states are too close to rank with confidence.", "In its magnetic order, a distortion strains the crystal by up to 0.6% and shifts atoms by up to 0.05 Å, which is averaged out in the structure that is given."]}, "run_times": {"this_property": ["r²SCAN relaxation in a fixed cell, 5 runs (24 atoms, 5×5×5 k-mesh, spin-polarised): from 2.1 min (1 step) to 14 min (4 steps) on 16 vCPUs, summing to 27 min."]}}